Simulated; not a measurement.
{"formula": "Na3Ni2ScO6", "space_group": "C2/m", "property": "electric field gradients and quadrupole couplings", "method": {"name": "r²SCAN+U (U = 2.4 eV on Ni)", "program": "our DFT code", "known_error": "In our tests on 74 crystals, none a known magnet or with a U, 83 quadrupole couplings lay typically 10% from the measured ones, but small ones can be far off, and in four salts with nearly degenerate d orbitals Fe's Mössbauer splittings were mostly 1.6 to 3 times too large."}, "notes": ["The gradients are for atoms at rest. Vzz is the tensor's principal value of largest size. A coupling is the size of eQVzz/h, for the isotope's tabulated quadrupole moment Q (Stone, IAEA, INDC(NDS)-0833, 2021). A site's number counts its element's sites in the structure's order.", "The gradient at Ni is less sure than the known error says. In our repeats of gradients over 0.3 × 10²¹ V/m² that passed our other checks, our DFT code's and VASP's sizes differed by over a quarter at 17 of 48 sites of Ni and 12 of 44 of Ir, against 4% of all others.", "The gradients are those of the magnetic state, whose order, uneven filling of the orbitals or slight distortion can give a site a gradient or an asymmetry that the structure's symmetry forbids. Where it makes a site's atoms differ, the largest is given. An NQR line leaves out the hyperfine field of that order, which would split it.", "The remaining notes are on the crystal's structure and ground state.", "In our tests on oxides, the gap in r²SCAN with a U missed measured ones by 0.5 eV on average, and was about as often too wide as too narrow.", "r²SCAN+U can choose the wrong magnetic order, or give one to a crystal that really has none."], "caution": "Some of these results are doubtful; see the notes after them.", "structure": {"cell": {"a": 5.361, "b": 8.772, "c": 5.674, "beta": 109.94}, "sites": [["Na", "2a", 0, 0, 0], ["Na", "4g", 0, 0.3307, 0], ["Ni", "4h", 0, 0.1664, 0.5], ["Sc", "2d", 0, 0.5, 0.5], ["O", "4i", 0.2115, 0, 0.6947], ["O", "8j", 0.2223, 0.3225, 0.7056]], "relaxed_in": "r²SCAN+U (U = 2.4 eV on Ni)", "starting_structure": "a calculated one from the Alexandria database"}, "values": {"sites": {"Na1": {"Vzz_1e21_V_per_m2": -1.18, "asymmetry": 0.18, "Vzz_axis": "along c", "isotope": "23Na", "quadrupole_coupling_size_MHz": 2.97, "highest_NQR_line_MHz": 1.49}, "Na2": {"Vzz_1e21_V_per_m2": -1.57, "asymmetry": 0.57, "Vzz_axis": "at 41° to its shortest bond (to O)", "isotope": "23Na", "quadrupole_coupling_size_MHz": 3.94, "highest_NQR_line_MHz": 2.07}, "Ni": {"Vzz_1e21_V_per_m2": -4.51, "asymmetry": 0.09, "isotope": "61Ni", "quadrupole_coupling_size_MHz": 17.7, "highest_NQR_line_MHz": 8.84}, "Sc": {"Vzz_1e21_V_per_m2": 5.29, "asymmetry": 0.84, "isotope": "45Sc", "quadrupole_coupling_size_MHz": 28.1, "highest_NQR_line_MHz": 5.57}, "O1": {"Vzz_1e21_V_per_m2": -7.93, "asymmetry": 0.27, "isotope": "17O", "quadrupole_coupling_size_MHz": 4.91, "highest_NQR_line_MHz": 1.45}, "O2": {"Vzz_1e21_V_per_m2": 8.93, "asymmetry": 0.72, "isotope": "17O", "quadrupole_coupling_size_MHz": 5.53, "highest_NQR_line_MHz": 1.53}}}, "ground_state": {"method": "r²SCAN+U", "program": "our DFT code", "energy_above_hull_meV_per_atom": 39, "magnetic_order": "antiferromagnetic"}, "notes_on_the_results": {"notes": ["Where the asymmetry is near 1, Vzz's sign and axis say little.", "The remaining notes are on the crystal's structure and ground state.", "The electrons with a U may settle in several states, and this is the lowest that a search found in this cell."]}, "run_times": {"this_property": ["Our DFT code, r²SCAN+U single point with electric field gradients (24 atoms, 168 k-points, spin-polarised): 42 s on 16 vCPUs (Intel Xeon)."]}}